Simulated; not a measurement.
{"formula": "Ce2NpHfN6", "space_group": "P2_1/c", "property": "band gap", "method": {"name": "HSE06, without phonons or spin–orbit coupling", "program": "dft", "known_error": "We have no test on such magnets, and in our tests on four magnetic dioxides of actinides HSE06 missed the measured gap by 0.3 eV on average."}, "notes": ["Whether the gap is direct is judged in the zone of the magnetic cell, which is twice as large as the crystal's primitive cell and folds its bands.", "Spin–orbit coupling, which is left out, splits a partly filled f shell, and may change this gap markedly.", "The remaining notes are on the crystal's structure and ground state.", "A partly filled 5f shell has several states in r²SCAN, and a calculation can end in one that is up to 0.1 eV per atom above the lowest, with another gap and another ranking of the magnetic orders.", "The ground state's moments on neptunium are the spins alone, without the orbital moments that spin–orbit coupling brings. The real moments on neptunium, and their order, may be quite different, or they may vanish.", "r²SCAN puts the filled 5f levels of neptunium too high and the empty ones too low, so the real gap may be much wider than r²SCAN's.", "r²SCAN can choose the wrong magnetic order, or give one to a crystal that really has none."], "caution": "The crystal's structure or ground state is in some doubt; see the notes after the results.", "values": {"band_gap_eV": 2.05, "gap_type": "indirect, but nearly direct", "least_direct_gap_eV": 2.07, "band_gap_with_spin_orbit_eV": null}, "structure": {"cell": {"a": 5.714, "b": 5.821, "c": 10.02, "beta": 124.51}, "sites": [["Ce", "4e", 0.2388, 0.0435, 0.7474], ["Np", "2a", 0, 0, 0], ["Hf", "2d", 0.5, 0, 0.5], ["N", "4e", 0.1308, 0.1974, 0.4362], ["N", "4e", 0.2375, 0.6901, 0.439], ["N", "4e", 0.3718, 0.0435, 0.2505]], "relaxed_in": "r²SCAN", "starting_structure": "a calculated one from the Alexandria database"}, "ground_state": {"method": "r²SCAN", "program": "dft", "energy_above_hull_meV_per_atom": 22, "band_gap_eV": 0.99, "band_gap_with_spin_orbit_eV": 0.81, "magnetic_order": "antiferromagnetic"}, "notes_on_the_results": {"notes": ["HSE06 with spin–orbit coupling isn't set up here for magnets. The change that the coupling makes in r²SCAN would leave a gap of 1.87 eV, but what it does to this partly filled shell there needn't hold in HSE06.", "The remaining notes are on the crystal's structure and ground state.", "The ground state's band edges weren't searched for again with spin–orbit coupling, so its gap with that may be too wide."]}, "run_times": {"this_property": ["HSE06 single point with band energies, 2 runs (40 atoms, 12 k-points, bands at 5 k-points, spin-polarised): 13 to 17 min each on 32 vCPUs (Intel Xeon).", "PBEsol+U single point, 2 runs (40 atoms, 9 k-points, spin-polarised): 2.1 to 2.5 min each on 4 vCPUs (Intel Xeon).", "PBEsol+U search for the lowest filling of the orbitals (40 atoms, 9 k-points, spin-polarised, light settings): 5.6 min on 4 vCPUs (Intel Xeon).", "Together these used 16 vCPU-hours."]}}